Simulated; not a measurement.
{"formula": "CaNi3PtB", "space_group": "P6/mmm", "property": "plasma frequency and Fermi velocity", "method": {"name": "r²SCAN", "program": "The DFT code and BoltzTraP2 26.3.1", "known_error": "In our tests on 28 metals, its plasma frequencies missed the measured ones by 13% in the median and were mostly too high, most of all in the magnets Fe and FeSn, at 1.7 and 2.6 times the measured."}, "notes": ["BoltzTraP2 interpolated the bands from 259 irreducible k-points. The sums over the Fermi surface are at 300 K, without spin–orbit coupling. The plasma frequency is Drude's, unscreened. All electrons are taken to have one mean free path λ, which isn't calculated. Correlations that make electrons heavier are left out."], "values": {"plasma_frequency_eV": 3.33, "rms_fermi_velocity_1e5_m_per_s": 3.86, "resistivity_times_mean_free_path_1e-16_ohm_m2": 18.4, "lowest_plasma_frequency_eV": 3.03, "highest_plasma_frequency_eV": 3.85, "resistivity_times_mean_free_path_along_best_axis_1e-16_ohm_m2": 13.3, "resistivity_times_mean_free_path_along_worst_axis_1e-16_ohm_m2": 22.7}, "structure": {"cell": {"a": 5.094, "c": 6.99}, "sites": [["Ca", "1a", 0, 0, 0], ["Ca", "1b", 0, 0, 0.5], ["Ni", "6i", 0.5, 0, 0.3075], ["Pt", "2c", "1/3", "2/3", 0], ["B", "2d", "1/3", "2/3", 0.5]], "relaxed_in": "r²SCAN", "starting_structure": "a calculated one from the Open Quantum Materials Database"}, "ground_state": {"method": "r²SCAN", "program": "dft", "energy_above_hull_meV_per_atom": 47, "magnetic_order": "none"}, "notes_on_the_results": {"notes": ["The plasma frequency is 3.03 eV in the ab plane and 3.85 along c, with a root mean square of 3.33. On their own k-mesh, these sums have 0.37 states per eV and atom at the Fermi level.", "The resistivity times λ is 22.7 × 10⁻¹⁶ Ω m² in the ab plane and 13.3 along c, with a harmonic mean of 18.4."]}, "run_times": {"this_property": ["r²SCAN single point with band energies (12 atoms, 384 k-points, bands at 48 k-points): 20 s on 4 vCPUs (AMD EPYC).", "r²SCAN single point with band energies, 4 runs (12 atoms, 384 k-points): from 12 s (bands at 126 k-points) to 23 s (bands at 320 k-points) on 16 vCPUs, summing to 66 s.", "BoltzTraP2, band interpolation and Boltzmann transport, 3 runs (12 atoms, 7 bands): from 5 s (126 irreducible k-points) to 6 s (259 irreducible k-points) on 4 vCPUs (AMD EPYC), summing to 17 s.", "Together these used 20 vCPU-minutes."]}}